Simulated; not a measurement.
{"formula": "Ga2SeS2", "space_group": "I4_1md", "property": "surface energy and band edges", "of": {"face": "(1 1 2)", "terminations": ["GaSe, with S at 1.65 Å beneath it as cut", "S, with Ga at 1.48 Å beneath it as cut"]}, "method": {"name": "r²SCAN+rVV10 on a slab", "program": "dft"}, "notes": ["The cut breaks 5.8 Ga–S (2.34 Å) bonds per nm², for the two new faces together.", "The slab's two sides differ, so its energy and stress are their means, and any pair of numbers is in the order of the terminations.", "The slab is bare and stoichiometric. A learned potential (PET-OMat) chose its cut.", "The remaining notes are on the crystal's structure and ground state.", "The gap in r²SCAN+rVV10 is typically 20 to 30% too narrow, by our tests."], "caution": "Some of these results are doubtful; see the notes after them.", "values": {"mean_surface_energy_J_per_m2": null, "ionisation_energy_eV": null, "electron_affinity_eV": null}, "structure": {"cell": {"a": 6.854, "c": 10.354}, "sites": [["Ga", "8b", 0, 0.2292, 0], ["Se", "4a", 0, 0, 0.6108], ["S", "8b", 0, 0.252, 0.2198]], "relaxed_in": "r²SCAN+rVV10", "starting_structure": "a calculated one from the Open Quantum Materials Database", "slab": {"atoms": 100, "thickness_A": 17.7, "surface_cell": {"a": 9.69, "b": 14.18, "gamma": 90.0}}}, "ground_state": {"method": "r²SCAN+rVV10", "program": "dft", "energy_above_hull_meV_per_atom": 9, "magnetic_order": "none"}, "notes_on_the_results": {"notes": ["As cut, the slab has an electric field inside, from a polar cut or from charge that passes between its sides, and it wasn't relaxed. Another termination of this face needn't have one. Such a field tilts a slab's levels, and makes its energy depend on its thickness. So its figures are unreliable, and none is given as a value."], "on_the_method": {"known_error": "None applies, since it gives no value."}}, "run_times": {"this_property": ["The learned potential PET-OMat, first guess at the structure, which DFT may not use (10 atoms): 8 s on 4 vCPUs (AMD EPYC).", "The learned potential PET-OMat, screening and relaxations of candidate slabs, 5 runs (at most 128 atoms): from 1.7 min (1 face) to 6.3 min (12 faces) on 16 vCPUs, summing to 15 min.", "r²SCAN+rVV10 relaxation in a fixed cell, 2 runs (9 k-points, cell with vacuum): 28 s (30 atoms, 6 steps) and 55 s (50 atoms, 7 steps) on 16 vCPUs (AMD EPYC).", "r²SCAN+rVV10 single point, 23 runs: from 13 s (20 atoms, 36 k-points) to 11 min (120 atoms, 20 k-points, cell with vacuum) on 16 vCPUs, summing to 55 min.", "r²SCAN+rVV10 single point, 7 runs: from 12 s (10 atoms, 48 k-points) to 85 s (30 atoms, 4 k-points, cell with vacuum) on 4 vCPUs, summing to 4.0 min.", "r²SCAN+rVV10 single point with band energies (50 atoms, 9 k-points, bands at 20 k-points, cell with vacuum): 81 s on 16 vCPUs (Intel Xeon).", "r²SCAN+rVV10 single point with band energies, 2 runs (10 atoms, bands at 1 k-point): 19 s (3×3×3 k-mesh) and 24 s (75 k-points) on 4 vCPUs (Intel Xeon).", "HSE06 single point with band energies (10 atoms, 75 k-points, bands at 1 k-point): 20 s on 16 vCPUs (AMD EPYC).", "HSE06 single point (30 atoms, 4 k-points, cell with vacuum): 28 s on 16 vCPUs (AMD EPYC).", "Together these used 20 vCPU-hours.", "These runs were for 8 cuts of its faces together."]}}